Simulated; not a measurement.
{"material": "Na(110) on VSi₂(11−21) (C40 structure)", "family": "metal films on silicides and a germanide", "design": {"metal": "Na(110)", "substrate": "VSi2(11-21)"}, "interface": "Na(110) on VSi₂(11−21) (C40 structure)", "metal_structure": "bcc", "model": "A clean film on a clean face, at 0 K. It is strained to a common cell with at least six of its atoms to a layer, and never to a smaller one or a multiple of that, even where the two lattices match, so it usually meets the face at many different sites. The work of adhesion is the work to part them, or twice the metal's surface energy if that is less. The contact angle follows from it by the Young–Dupré equation.", "method": "r²SCAN+rVV10 with PAW at 450 eV, in the DFT code. The learned potential PET-MAD searched for the face's reconstruction and the film's placing, and DFT relaxed the lowest that it found, with the ceramic's lower half held and the film's outer layers rigid. There is no dipole correction. Each material's crystal and surface energy, and an insulator's band edges, were calculated once beforehand, and aren't among this design's timed runs.", "check_against_measurements": {"summary": "No measurement of wetting was found for these crystals, so the values are unchecked. On insulating oxides and halides, the same method's changes were 0.73 J/m² off, against 0.84 for predicting none.", "properties": {}}, "warnings": ["To fit the cell, the film is strained by over 7% in one direction, far more than a thick film would hold. The work to part is that strained film's, while the metal's surface energy, which sets the contact angle and caps the work of adhesion, is the unstrained one."], "caution": "Some of these results are doubtful; see the notes after them.", "work_of_adhesion_J_per_m2": 0.53, "work_to_part_J_per_m2": 1.22, "work_to_part_before_sides_relax_J_per_m2": 1.27, "work_to_part_by_PET_MAD_J_per_m2": 0.97, "given_back_as_sides_relax_J_per_m2": {"film": 0.03, "ceramic": 0.02}, "contact_angle_degrees": 0, "metal_surface_energy_J_per_m2": 0.26, "ceramic_surface_energy_mean_of_both_faces_J_per_m2": 2.32, "first_layer_above_highest_ceramic_atom_angstrom": 2.38, "first_layer_to_nearest_ceramic_atom": {"Na–Si": {"least_angstrom": 2.94, "mean_angstrom": 3.07, "film_atoms": 8, "film_atoms_near_the_least": 7, "near_means_within_angstrom": 0.35}, "Na–V": {"least_angstrom": 3.0, "mean_angstrom": 3.22, "film_atoms": 8, "film_atoms_near_the_least": 6, "near_means_within_angstrom": 0.35}}, "in_the_top_angstrom_of_a_cell_of_the_bare_face": "6 Si and 3 V", "area_angstrom2": 105.1, "film_principal_strains": [0.0851, -0.0331], "angle_as_laid_between_film_shortest_in_plane_bond_and_face_shortest_repeat_degrees": 0.0, "k_mesh": [3, 2, 1], "crystals": ["VSi₂ is indexed in P6422, with a = 4.522 Å, c = 6.320 Å, as DFT relaxed it. It started from the Crystallography Open Database's entry 1532198, which PET-MAD relaxed first."], "structure_relaxed_by_PET_MAD": {"cell_angstrom": [[3.825, 6.765, 0.0], [-11.718, 6.765, 0.0], [0.0, 0.0, 29.527]], "elements": ["Si", "Si", "V", "V", "Si", "Si", "Si", "Si", "Si", "Si", "V", "V", "Si", "Si", "V", "V", "Si", "Si", "Si", "Si", "V", "V", "Si", "Si", "V", "V", "Si", "Si", "Si", "Si", "Si", "Si", "V", "V", "Si", "Si", "Si", "Si", "V", "V", "Si", "Si", "V", "V", "Si", "Si", "Si", "Si", "Si", "Si", "V", "V", "Si", "Si", "Si", "Si", "V", "V", "Si", "Si", "Si", "Si", "Si", "Si", "V", "V", "Si", "Si", "V", "V", "Si", "Si", "Na", "Na", "Na", "Na", "Na", "Na", "Na", "Na", "Na", "Na", "Na", "Na", "Na", "Na", "Na", "Na", "Na", "Na", "Na", "Na", "Na", "Na", "Na", "Na", "Na", "Na", "Na", "Na", "Na", "Na", "Na", "Na"], "positions_angstrom": [[-1.333, 4.564, 5.5], [-5.28, 11.329, 5.5], [0.02, 2.3, 5.677], [-3.926, 9.065, 5.677], [-2.6, 6.853, 5.608], [-10.371, 6.853, 5.608], [-1.54, 9.723, 5.838], [-9.312, 9.723, 5.838], [-0.157, 7.194, 5.809], [-7.928, 7.194, 5.809], [1.045, 5.037, 5.96], [-6.726, 5.037, 5.96], [-2.337, 2.41, 6.171], [-6.283, 9.175, 6.171], [-3.665, 4.673, 6.332], [-7.612, 11.438, 6.332], [2.788, 6.85, 6.147], [-4.983, 6.85, 6.147], [-2.596, 8.278, 7.633], [-10.368, 8.278, 7.633], [-1.316, 6.024, 7.686], [-9.087, 6.024, 7.686], [-0.016, 3.79, 7.723], [-3.962, 10.555, 7.723], [-0.208, 8.899, 7.926], [-7.979, 8.899, 7.926], [1.093, 6.61, 7.974], [-6.678, 6.61, 7.974], [2.356, 4.411, 8.036], [-5.415, 4.411, 8.036], [-3.702, 6.17, 8.348], [-7.648, 12.935, 8.348], [-1.056, 1.651, 8.372], [-5.002, 8.416, 8.372], [-2.356, 3.898, 8.396], [-6.303, 10.663, 8.396], [0.014, 5.301, 9.77], [-7.755, 5.299, 9.771], [1.341, 3.036, 9.82], [-2.605, 9.8, 9.825], [-1.307, 7.589, 9.815], [-9.077, 7.59, 9.812], [2.387, 5.894, 10.201], [-5.385, 5.892, 10.205], [-4.044, 3.626, 10.182], [-7.991, 10.39, 10.176], [1.078, 8.185, 10.11], [-6.694, 8.185, 10.109], [-1.041, 3.178, 10.45], [-4.986, 9.942, 10.449], [-2.366, 5.414, 10.538], [-6.31, 12.18, 10.534], [0.26, 0.884, 10.552], [-3.686, 7.644, 10.563], [-1.247, 9.026, 11.994], [-9.018, 9.031, 11.99], [0.007, 6.821, 11.825], [-7.767, 6.818, 11.822], [1.332, 4.555, 11.961], [-6.44, 4.554, 11.978], [2.311, 7.437, 12.37], [-5.476, 7.449, 12.376], [-3.949, 5.009, 12.465], [-7.899, 11.797, 12.446], [-2.663, 2.883, 12.218], [-6.619, 9.656, 12.205], [-2.436, 6.984, 12.648], [-10.203, 6.99, 12.618], [0.223, 2.426, 12.518], [-3.729, 9.184, 12.522], [-1.02, 4.72, 12.649], [-4.975, 11.479, 12.657], [-1.84, 3.649, 15.271], [0.035, 7.109, 14.84], [-4.046, 6.921, 15.106], [-1.829, 10.314, 14.841], [-5.884, 10.123, 15.218], [-7.878, 6.914, 14.823], [-9.474, 10.438, 14.769], [-11.71, 7.093, 15.099], [0.554, 4.448, 18.077], [-1.529, 1.07, 18.186], [-1.898, 6.945, 18.124], [-3.932, 3.62, 18.176], [-4.205, 9.572, 18.181], [-6.264, 6.204, 18.1], [-6.879, 12.047, 18.189], [-8.749, 8.674, 18.049], [-1.665, 4.012, 21.051], [0.247, 7.394, 21.051], [-4.117, 6.549, 21.051], [-2.204, 9.931, 21.051], [-6.568, 9.086, 21.051], [-8.481, 5.703, 21.051], [-9.02, 11.622, 21.051], [-10.932, 8.24, 21.051], [0.517, 4.434, 24.027], [-1.396, 1.052, 24.027], [-1.935, 6.972, 24.027], [-3.847, 3.589, 24.027], [-4.386, 9.508, 24.027], [-6.299, 6.126, 24.027], [-6.838, 12.045, 24.027], [-8.75, 8.663, 24.027]]}, "structure_relaxed_by_DFT": {"cell_angstrom": [[3.825, 6.765, 0.0], [-11.718, 6.765, 0.0], [0.0, 0.0, 29.527]], "elements": ["Si", "Si", "V", "V", "Si", "Si", "Si", "Si", "Si", "Si", "V", "V", "Si", "Si", "V", "V", "Si", "Si", "Si", "Si", "V", "V", "Si", "Si", "V", "V", "Si", "Si", "Si", "Si", "Si", "Si", "V", "V", "Si", "Si", "Si", "Si", "V", "V", "Si", "Si", "V", "V", "Si", "Si", "Si", "Si", "Si", "Si", "V", "V", "Si", "Si", "Si", "Si", "V", "V", "Si", "Si", "Si", "Si", "Si", "Si", "V", "V", "Si", "Si", "V", "V", "Si", "Si", "Na", "Na", "Na", "Na", "Na", "Na", "Na", "Na", "Na", "Na", "Na", "Na", "Na", "Na", "Na", "Na", "Na", "Na", "Na", "Na", "Na", "Na", "Na", "Na", "Na", "Na", "Na", "Na", "Na", "Na", "Na", "Na"], "positions_angstrom": [[-1.333, 4.564, 5.5], [-5.28, 11.329, 5.5], [0.02, 2.3, 5.677], [-3.926, 9.065, 5.677], [-2.6, 6.853, 5.608], [-10.371, 6.853, 5.608], [-1.54, 9.723, 5.838], [-9.312, 9.723, 5.838], [-0.157, 7.194, 5.809], [-7.928, 7.194, 5.809], [1.045, 5.037, 5.96], [-6.726, 5.037, 5.96], [-2.337, 2.41, 6.171], [-6.283, 9.175, 6.171], [-3.665, 4.673, 6.332], [-7.612, 11.438, 6.332], [2.788, 6.85, 6.147], [-4.983, 6.85, 6.147], [-2.596, 8.278, 7.633], [-10.368, 8.278, 7.633], [-1.316, 6.024, 7.686], [-9.087, 6.024, 7.686], [-0.016, 3.79, 7.723], [-3.962, 10.555, 7.723], [-0.208, 8.899, 7.926], [-7.979, 8.899, 7.926], [1.093, 6.61, 7.974], [-6.678, 6.61, 7.974], [2.356, 4.411, 8.036], [-5.415, 4.411, 8.036], [-3.702, 6.17, 8.348], [-7.648, 12.935, 8.348], [-1.056, 1.651, 8.372], [-5.002, 8.416, 8.372], [-2.356, 3.898, 8.396], [-6.303, 10.663, 8.396], [0.012, 5.283, 9.773], [-7.757, 5.281, 9.773], [1.334, 3.034, 9.828], [-2.612, 9.798, 9.832], [-1.303, 7.588, 9.82], [-9.075, 7.589, 9.816], [2.372, 5.87, 10.235], [-5.399, 5.867, 10.239], [-4.046, 3.618, 10.206], [-7.995, 10.383, 10.2], [1.068, 8.191, 10.124], [-6.703, 8.191, 10.12], [-1.053, 3.177, 10.44], [-4.998, 9.94, 10.437], [-2.366, 5.423, 10.516], [-6.311, 12.187, 10.512], [0.262, 0.878, 10.541], [-3.683, 7.64, 10.546], [-1.248, 9.006, 12.016], [-9.019, 9.009, 12.011], [-0.008, 6.796, 11.802], [-7.779, 6.796, 11.798], [1.325, 4.538, 12.018], [-6.445, 4.535, 12.025], [2.302, 7.433, 12.329], [-5.473, 7.434, 12.328], [-3.942, 4.991, 12.457], [-7.888, 11.764, 12.444], [-2.646, 2.866, 12.24], [-6.598, 9.631, 12.225], [-2.424, 6.983, 12.597], [-10.193, 6.984, 12.579], [0.23, 2.428, 12.492], [-3.722, 9.191, 12.492], [-1.026, 4.708, 12.598], [-4.973, 11.468, 12.597], [-1.752, 3.686, 15.288], [0.027, 7.148, 14.797], [-4.049, 6.953, 15.09], [-1.726, 10.297, 14.802], [-5.826, 10.261, 15.208], [-7.855, 6.983, 14.788], [-9.418, 10.359, 14.759], [-11.744, 7.043, 15.077], [0.598, 4.46, 18.087], [-1.51, 1.09, 18.205], [-1.888, 6.938, 18.133], [-3.922, 3.624, 18.195], [-4.221, 9.55, 18.186], [-6.271, 6.193, 18.121], [-6.883, 12.054, 18.225], [-8.749, 8.652, 18.083], [-1.664, 4.013, 21.012], [0.249, 7.396, 21.012], [-4.115, 6.55, 21.012], [-2.203, 9.933, 21.012], [-6.567, 9.087, 21.012], [-8.479, 5.705, 21.012], [-9.018, 11.624, 21.012], [-10.93, 8.242, 21.012], [0.518, 4.436, 23.988], [-1.394, 1.054, 23.988], [-1.933, 6.973, 23.988], [-3.846, 3.591, 23.988], [-4.385, 9.51, 23.988], [-6.297, 6.128, 23.988], [-6.836, 12.047, 23.988], [-8.749, 8.664, 23.988]]}, "work_of_adhesion_is_capped": "The calculated work to part is larger than the metal's own work of cohesion, so the work of adhesion is the latter. The work to part is the interface's, and a margin of under about 0.1 J/m² doesn't settle which would break first.", "notes_on_the_results": {"warnings": ["The first layer's atoms have moved sideways against one another by 1.0 Å in rms, so that layer has turned or rearranged under the rest of the film, and the results are for that structure. In PET-MAD this placing takes 0.97 J/m² to part, against a median of 0.97 for all 16."]}, "run_times": ["search of a film's placings with PET-MAD (104 atoms): 70 s on 16 vCPUs (AMD EPYC).", "r²SCAN+rVV10 relaxation of a slab, 5 runs (32 to 104 atoms): 32 to 118 s each on 16 vCPUs (AMD EPYC, Intel Xeon)."]}